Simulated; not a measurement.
{"material": "amorphous Ge₇₂La₅Te₂₃ oxide", "nominal_atomic_percent": {"Ge": 24.2, "La": 1.68, "O": 66.39, "Te": 7.73}, "how_its_cells_were_made": "The learned potential PET-MAD-S 1.6 cooled 6 melts of about 100 atoms (starting temperature 3100 to 3600 K) at 67 to 78 K/ps, with its pressure corrected to DFT's, to 45% of their starting temperature, and then to 300 K in a few ps. VASP, in r²SCAN+rVV10 without spin, then relaxed each glass's atoms and volume at 0 K. Springs kept the hot anions from pairing. So fast a quench leaves more disorder than a real glass has, and the composition may really crystallise or unmix.", "cell": "Number 1 of 6. One cell's values scatter about the glass's.", "atoms_in_the_cell": {"Ge": 24, "La": 2, "O": 67, "Te": 8}, "structure": {"method": "A learned potential's quench, last relaxed in r²SCAN+rVV10 by our DFT code.", "cubic_cell_side_angstrom": 11.454, "positions_angstrom": {"Ge": [[1.52, 10.03, 1.71], [8.19, 3.23, 3.62], [1.61, 2.56, 3.15], [8.43, 11.44, 2.36], [4.03, 6.68, 10.66], [4.23, 5.8, 7.32], [9.9, 6.94, 9.26], [0.59, 5.32, 3.95], [11.21, 9.68, 8.78], [3.98, 8.32, 2.36], [7.08, 5.67, 10.64], [2.92, 1.4, 0.81], [6.76, 4.07, 7.91], [5.59, 3.03, 4.46], [8.48, 1.31, 7.95], [1.91, 1.71, 7.87], [5.21, 0.02, 5.64], [2.83, 7.16, 4.91], [10.13, 8.83, 3.04], [10.82, 1.4, 9.87], [5.44, 11.19, 2.22], [10.39, 2.02, 1.45], [0.52, 9.25, 5.57], [2.21, 0.28, 5.13]], "La": [[2.06, 4.22, 9.87], [4.96, 4.59, 1.76]], "O": [[11.18, 11.14, 9.73], [4.9, 1.78, 5.44], [7.73, 5.37, 7.18], [9.19, 1.84, 9.56], [2.6, 1.28, 3.77], [6.28, 10.04, 5.93], [11.29, 9.93, 7.05], [10.13, 6.54, 7.58], [1.05, 8.63, 9.34], [3.52, 6.05, 8.87], [5.46, 6.99, 6.83], [4.27, 7.63, 3.99], [2.06, 9.19, 0.28], [4.06, 8.46, 10.15], [4.2, 7.0, 1.25], [7.13, 5.29, 0.88], [9.79, 8.72, 9.23], [1.42, 3.83, 4.31], [1.34, 1.32, 6.27], [11.1, 5.73, 5.35], [4.46, 4.21, 3.94], [3.07, 2.96, 8.13], [7.94, 7.82, 5.94], [0.9, 10.67, 4.62], [5.75, 11.34, 3.88], [11.31, 9.57, 1.98], [10.06, 1.76, 7.15], [2.58, 9.31, 2.9], [3.09, 5.85, 6.02], [7.0, 11.34, 1.41], [3.56, 10.79, 5.58], [10.77, 8.43, 4.62], [9.66, 0.45, 1.21], [7.84, 11.21, 8.56], [11.18, 5.16, 2.44], [2.82, 0.31, 8.46], [0.6, 2.23, 8.94], [8.21, 0.54, 6.14], [0.01, 1.94, 2.82], [2.18, 6.58, 10.97], [8.85, 10.0, 3.26], [4.92, 10.98, 10.12], [5.04, 9.55, 1.7], [6.85, 4.26, 9.65], [2.49, 2.95, 1.67], [8.52, 6.54, 10.21], [7.13, 2.41, 7.77], [4.06, 4.92, 11.11], [5.85, 6.87, 10.34], [11.25, 6.25, 10.13], [1.75, 6.58, 3.64], [1.66, 0.27, 1.29], [5.32, 0.24, 7.47], [8.49, 1.25, 3.59], [1.94, 8.31, 5.91], [3.0, 1.97, 10.66], [9.44, 7.42, 2.29], [5.17, 4.3, 7.21], [9.64, 3.02, 4.8], [4.49, 0.99, 1.45], [0.87, 4.75, 7.76], [11.24, 2.27, 11.38], [9.18, 3.23, 1.89], [6.38, 8.96, 8.46], [8.44, 5.08, 3.38], [6.52, 2.88, 2.84], [7.14, 3.54, 5.14]], "Te": [[10.69, 4.8, 6.97], [6.89, 6.36, 5.71], [7.63, 9.79, 7.2], [4.54, 1.05, 8.97], [5.77, 9.25, 10.25], [9.35, 5.5, 1.79], [0.8, 7.82, 11.07], [9.82, 1.18, 5.3]]}}, "density": {"method": "The volume that VASP's r²SCAN+rVV10 gave after the learned potential's quench.", "known_error": "It was 4% from the measured density (root mean square) in 45 oxide glasses and dense films.", "g_per_cm3": 4.55}, "thermal_conductivity": {"method": "Calculated by the harmonic theory of Allen and Feldman, in r²SCAN+rVV10 without spin, by our plane-wave PAW DFT code. That relaxed the cell's atoms again at its volume, to 0.003 eV/Å, and found its force constants by perturbation theory, at 500 eV and Γ. They were interpolated to 4×4×4 wavevectors, with the long-ranged forces of the Born charges. A mode's diffusivity sums its couplings to the others by the heat flux, and we gave that sum's delta function a Gaussian's standard deviation of 1 meV, which is four spacings of the lower half of the modes. The modes have Bose–Einstein statistics, and the structure is frozen at every temperature. Anharmonicity, the long free paths of sound waves, any electrons' heat and a film's interfaces are left out.", "known_error": "It usually reads low, and it failed its check on films. For about 55 bulk oxide glasses at room temperature, it gave a median 0.8 of the measured value, and 0.65 to 1.1 for eight in ten. About a quarter of those were measured as diffusivities, which we multiplied by our own heat capacities. For 19 oxide and nitride films the median was 0.8 too, but that range was 0.5 to 1.6, and it predicted the changes between one laboratory's films no better than assuming none. In–Zn and In–Ga–Zn oxides read 0.45 to 0.75, and no oxide of Hf or Zr could be checked. Other temperatures are nearly unchecked, and the cold values can be much lower still, as Si₃N₄'s was at 100 K.", "at_300_k_w_per_m_k": 0.523, "along_x_y_and_z_at_300_k_w_per_m_k": [0.514, 0.524, 0.53], "by_temperature_w_per_m_k": {"100 K": 0.325, "150 K": 0.408, "200 K": 0.461, "250 K": 0.497, "300 K": 0.523, "400 K": 0.557, "500 K": 0.577, "600 K": 0.589}}, "dielectric_response": {"method": "Perturbation theory in r²SCAN+rVV10 by our DFT code, on a shifted 2×2×2 mesh, with the ions' part from the harmonic modes at Γ. One soft mode can dominate that part in a cell.", "known_error": "These weren't themselves checked against measurements. In 356 oxide cells both constants were a median 2% above those of a method in VASP, whose static constant erred by about 25% against measured oxides. That one was 1.6 to 1.8 times too high for five of nine films with much La or Zr, and only 0.4 to 0.6 of the four highest measured constants, those of Nb₂O₅, SrTa₂O₆, LaLuO₃ and a bismuth borate.", "electronic_dielectric_constant": 3.29, "static_dielectric_constant": 10.4, "mean_born_charges_e": {"Ge": 3.5, "La": 4.25, "O": -1.84, "Te": 3.84}}, "run_times": ["r²SCAN+rVV10 relaxation, perturbation theory with a field and Allen–Feldman sums in our DFT code (101 atoms): 816 s on 16 vCPUs (AMD EPYC)."]}